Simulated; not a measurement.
{"formula": "La4Mg5", "space_group": "I4/mmm", "property": "electric field gradients and quadrupole couplings", "method": {"name": "r²SCAN", "program": "dft", "known_error": "These runs use the DFT code's usual PAW data, as the ground state did."}, "notes": ["The gradients are for atoms at rest. Vzz is the tensor's principal value of largest size. A coupling is the size of eQVzz/h, for the isotope's tabulated quadrupole moment Q (Stone, IAEA, INDC(NDS)-0833, 2021). A site's number counts its element's sites in the structure's order.", "The gradients are those of the magnetic state, whose order, uneven filling of the orbitals or slight distortion can give a site a gradient or an asymmetry that the structure's symmetry forbids. Where it makes a site's atoms differ, the largest is given. An NQR line leaves out the hyperfine field of that order, which would split it."], "caution": "Some of these results are doubtful; see the notes after them.", "structure": {"cell": {"a": 10.242, "c": 5.215}, "sites": [["La", "8i", 0.3234, 0, 0], ["Mg", "2a", 0, 0, 0], ["Mg", "8h", 0.3461, 0.3461, 0]], "relaxed_in": "r²SCAN", "starting_structure": "a calculated one from the Alexandria database"}, "values": {"sites": {"La": {"Vzz_1e21_V_per_m2": -1.84, "asymmetry": 0.73, "Vzz_axis": "at right angles to c (towards a neighbouring Mg)", "isotope": "139La", "quadrupole_coupling_size_MHz": 9.18, "highest_NQR_line_MHz": 1.86}, "Mg1": {"Vzz_1e21_V_per_m2": -0.04, "asymmetry": 0.0, "isotope": "25Mg", "quadrupole_coupling_size_MHz": 0.205, "highest_NQR_line_MHz": 0.061}, "Mg2": {"Vzz_1e21_V_per_m2": 0.59, "asymmetry": 0.79, "isotope": "25Mg", "quadrupole_coupling_size_MHz": 2.86, "highest_NQR_line_MHz": 0.783}}}, "ground_state": {"method": "r²SCAN", "program": "dft", "energy_above_hull_meV_per_atom": 95, "magnetic_order": "antiferromagnetic", "kind_of_order_is_decided_in_this_method": false}, "notes_on_the_results": {"notes": ["At Mg1 and Mg2, a coarser mesh of k-points may change the gradient by up to a quarter, or by 0.04 × 10²¹ V/m² where it is small.", "The remaining notes are on the crystal's structure and ground state.", "The magnetic order is undecided, since the lowest states are too close to rank with confidence. DFT often gives a metal weak moments that the real one lacks, so this one's may not be real."]}, "run_times": {"this_property": ["r²SCAN single point with electric field gradients (18 atoms, 350 k-points, spin-polarised): 2.0 min on 16 vCPUs (Intel Xeon).", "r²SCAN single point with electric field gradients on a coarser k-mesh as a check (18 atoms, 160 k-points, spin-polarised): 2.9 min on 4 vCPUs (Intel Xeon).", "Together these used 44 vCPU-minutes."]}}